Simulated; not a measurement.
{"stack_from_the_bottom_up": "Rh(111) | about 7.5 S atoms per nm² | Rh(111)", "subject": "The electrical resistance and the adhesion of a join that holds foreign atoms, such as an etch, a precursor or the air leaves, as at the floor of a via in a chip's wiring.", "series": ["Conductors on both sides of about 7.5 S atoms per nm² (what changes is the conductor)", "S between two crystals of Rh(111) (what changes is its amount)", "About 7.5 foreign atoms per nm² between two crystals of Rh(111) (what changes is their element)"], "method": {"structure": "Plane-wave PAW r²SCAN in our DFT code, at 0 K, with a smooth cutoff centred on 450 eV and no spin–orbit coupling. The slab has 90 atoms and 56 Å², with vacuum beyond it and a dipole correction. Its crystals share one plane lattice, at which each bulk was relaxed along the normal. Each lead's outer planes keep that bulk's spacing, and the upper ones move as one block. The rest was relaxed with 16 k-points in the plane and 0.2 eV of Gaussian smearing, without spin.", "search": "The learned potentials PET-MAD-XS and PET-MAD proposed forms, in 1,350 relaxations and short anneals. Those varied each crystal's translation and twin, the foreign atoms' places, and the number of each lead's atoms at its face (by whole formula units), which come from or go to its bulk. 2 of 4 independent searches ended within 0.01 J/m² of PET-MAD's lowest. r²SCAN relaxed 13 forms, and the lowest that kept both leads' crystals whole is given, whose start PET-MAD had put 0.01 J/m² over its own. The faces, their orientation and the repeat were chosen, and the foreign atoms were kept at the join and from forming a gas's molecules, so their loss wasn't tried.", "resistance": "Landauer transmission at zero bias between two semi-infinite perfect crystals, from plane-wave PAW DFT in our DFT code, in r²SCAN, PBEsol and LAK (the meta-GGA of Lebeda, Aschebrock and Kümmel), all on one structure. The junction's potential comes from a slab of 180 atoms, with about 15 Å or more of each crystal, k-points that span 38 Å or more, a Gaussian smearing of 0.1 eV and no search for lower electronic states. Each crystal's potential comes from a bulk run of its own. The plane waves fade out smoothly around 450 eV in r²SCAN, 360 eV in PBEsol and 570 eV in LAK. The conductance per area, G, is averaged over the electrons' energies at 300 K, with the atoms at rest, and is summed over 100 inequivalent k-points in r²SCAN, on a fixed mesh of 14×14. With G₁ and G₂ the perfect crystals' ballistic conductances, the specific resistance is 1/G − (1/G₁ + 1/G₂)/2, a formula that takes the arriving electrons' directions to be randomised. 1 fΩ m² is 10⁻¹⁵ Ω m².", "adhesion": "The work of separation is the least that was found for a cut at the join, with the foreign atoms free to take any place on either face, so a fast crack may need more. The leads' atoms only relax after each such move, though that can rebuild a face. None comes from or goes to the bulk on parting, so the faces keep any vacancies of the join. The potentials relaxed 757 partings, and r²SCAN their best 6. Those came from two independent searches, whose works agreed within 0.01 J/m². They tried other places for the foreign atoms only in cuts that ran among them or within about a plane of the nearest, though then from any depth, and only relaxed the other cuts. Each half keeps the stack's plane lattice, and was shaken and relaxed by r²SCAN, with no other search for reconstructions. The energies are single points with 28 k-points and 0.15 eV of smearing, extrapolated to none, each with a search for lower electronic states, which tries other magnetic orders in r²SCAN only. PBEsol and RPBE use r²SCAN's structures, scaled evenly to their own mean volume of the two leads."}, "checks_and_errors": {"resistance": "This method missed its lab check. On sharp joins of 27 pairs of elemental metals, the main method differed from the resistances measured in cold, mostly sputtered multilayers by a factor of 1.8 on average, with 16 too high, and several off by over threefold. A magnet counted by a quarter of the sum of its two spins' resistances. Without the 4 pairs that mix most in those samples the mean factor was 1.6. Where two pairs' measurements differ by over 75%, it ordered them rightly 83% of the time. Through a layer of h-BN it was many orders of magnitude under the one measurement, whose transferred sheet may not have been in clean contact. We found no usable measurement for a conducting liner, a residue or a compound's join. As a second code, SIESTA with TBtrans repeated 88 of our smaller junctions in PBEsol, on the same structures and by the same formula. Of those, 53 had a liner or residue, and 81 were drawn at random. It gave no result on 2 more. It hadn't finished 2 more. Our DFT code's whole resistance differed from SIESTA's by a median 1.9%, and by at most 17%.", "adhesion": "Works of adhesion missed our lab check, on 12 similar pairs, nearly all with Cu. Clean cells at 0 K differed from the measurements, most of which were made hot, by 99% of their size on average (10 too high).", "our_tests_of_these_stacks": "In 12 stacks, longer leads with refined k-points moved the resistance by under 4%, but by 9% through graphene. In eight, denser k-points moved the work by under 1%. The structure is far less sure. Nearly tied forms have differed twofold in resistance. In ten such joins a repeat of 1.6 to 2 times the area, with nearly the same amount, changed the resistance by a median 11% and by up to 33%. It changed the work by a median 11% and by up to 43%, except that the weakest join's doubled. Those changes include any misses of the searches. In 12 drawn at random, a search of twice the effort from another seed ended over 0.01 J/m² lower twice and higher twice, by up to 0.09 J/m² (about 4% of a typical work). ", "limits": "A join with foreign atoms is in the lowest form that was found with the conductors' faces free to rearrange, and not as a process would leave it. Leads of one conductor are aligned or twinned, so their clean join has no ordinary grain boundary and little or no resistance, whereas two conductors' has its own. The repeat is too small for wide islands. Semilocal functionals can make an oxide or a halide conduct too well."}, "layers_in_r²SCAN": {"lower Rh": {"crystal": "fcc", "surface_cells": 9, "principal_strains_in_the_plane_percent": [0.0, 0.0], "strain_along_the_normal_percent": 0.0}, "S": {"atoms": {"S": 4}, "atoms_per_nm2": 7.1, "range_of_their_heights_A": 0.43}, "upper Rh": {"crystal": "fcc", "surface_cells": 9, "principal_strains_in_the_plane_percent": [0.0, 0.0], "strain_along_the_normal_percent": 0.0, "least_angle_between_its_closest_rows_and_those_of_the_crystal_below_deg": 0, "orientation": "the lower lead's, turned by 180° about the normal"}, "the_conductor's_atoms_at_the_join_beyond_two_perfect_faces": -4}, "resistance": {"by_method": {"r²SCAN": {"specific_resistance_fOhm_m2": 0.653, "conductance_per_fOhm_m2": 0.8985, "perfect_crystal's_ballistic_conductance_per_fOhm_m2": 2.17, "percent_of_channels_reflected": 58.6, "change_in_the_resistance_on_every_other_k_point_percent": 1.1}, "PBEsol": {"specific_resistance_fOhm_m2": 0.639, "conductance_per_fOhm_m2": 0.909, "perfect_crystal's_ballistic_conductance_per_fOhm_m2": 2.17, "percent_of_channels_reflected": 58.0, "change_in_the_resistance_on_every_other_k_point_percent": 2.0}, "LAK": {"specific_resistance_fOhm_m2": 0.652, "conductance_per_fOhm_m2": 0.9066, "perfect_crystal's_ballistic_conductance_per_fOhm_m2": 2.22, "percent_of_channels_reflected": 59.1, "change_in_the_resistance_on_every_other_k_point_percent": -0.2}}, "range_across_methods_as_percent_of_their_mean": 2.2, "what_it_adds_to_a_via_of_10_by_10_nm_in_r²SCAN_ohm": 6.53}, "adhesion": {"the weakest cut": {"work_of_separation_J_m2": {"r²SCAN": 2.45, "PBEsol": 2.75, "RPBE": 1.7}, "S_atoms_on_each_half": {"lower": 4, "upper": 0}, "outer_layers_of_each_relaxed_half_ending_at_its_face": {"lower": "9 Rh / 5 Rh + 3 S / 1 S", "upper": "9 Rh / 9 Rh"}, "work_functions_of_the_parted_faces_in_r²SCAN_eV": {"lower half": 4.95, "upper half": 5.14}}}, "other_low_forms": [{"r²SCAN_energy_over_the_given_form_J_m2": 0.035, "r²SCAN_specific_resistance_fOhm_m2": 0.599}, {"r²SCAN_energy_over_the_given_form_J_m2": 0.132, "r²SCAN_specific_resistance_fOhm_m2": 0.574}], "with_copper_for_comparison": {"Cu(111) | about 7.5 S atoms per nm² | Cu(111)": {"specific_resistance_fOhm_m2": {"r²SCAN": 0.894, "PBEsol": 0.839, "LAK": 0.945}, "work_of_separation_J_m2": {"r²SCAN": 1.08, "PBEsol": 1.36, "RPBE": 0.44}, "notes": ["On parting, 6 Cu of the leads moved by over 1 Å (up to 2.5), and the work includes whatever that rebuilding gains."]}}, "bonds_and_charges_in_r²SCAN": {"S": {"its_atoms": {"S": {"atoms": 4, "mean_bader_charge_e": -0.36, "mean_hirshfeld_moment_muB": 0.0}}, "their_neighbours": {"S-S": {"shortest_A": 3.27}, "S-Rh": {"shortest_A": 2.28, "within_2.96_A": {"for_each_atom": 5.2, "mean_A": 2.36}}}, "the_leads'_atoms_that_it_touches_beyond_that_range": {"Rh": {"atoms": 13, "mean_bader_charge_e": 0.1, "mean_hirshfeld_moment_muB": -0.03}}}, "the leads' deeper relaxed planes": {"lower Rh": {"Rh": {"atoms": 13, "mean_bader_charge_e": 0.01, "mean_hirshfeld_moment_muB": -0.09}}, "upper Rh": {"Rh": {"atoms": 18, "mean_bader_charge_e": 0.01, "mean_hirshfeld_moment_muB": -0.05}}}, "net_bader_charge_e_per_nm2": {"S": -2.6}}, "notes": ["From the bottom up, the repeat's layers of atoms around the S are 9 Rh / 9 Rh / 5 Rh + 4 S / 9 Rh, with 2.2, 2.3 and 2.3 Å between their mean heights. The plane there that the fewest bonds between the leads' atoms cross has 41% as many as in the lower crystal, counting a bond as fading from 2.77 to 3.09 Å.", "On parting, 4 Rh of the leads moved by over 1 Å (up to 3.3), and the work includes whatever that rebuilding gains.", "r²SCAN found moments of up to 0.4 μB in the stack, 0.5 μB in the lower half and 0.4 μB in the upper half, counting the slab's far faces. The other methods' single points lost them, so those moments may be an artefact of r²SCAN."], "structure": {"about": "The relaxed slab. Its first 18 atoms and its next 18 are perfect crystal, which the lower and the upper lead continue.", "cell_A": [[8.0623, 0.0, 0.0], [-4.0312, 6.9822, 0.0], [0.0, 0.0, 34.0]], "atoms_A": [["Rh", 2.687, 3.103, 8.694], ["Rh", 1.344, 5.431, 8.694], ["Rh", 4.031, 0.776, 8.694], ["Rh", 5.375, 3.103, 8.694], ["Rh", 4.031, 5.431, 8.694], ["Rh", 6.719, 0.776, 8.694], ["Rh", 0.0, 3.103, 8.694], ["Rh", -1.344, 5.431, 8.694], ["Rh", 1.344, 0.776, 8.694], ["Rh", 1.344, 3.879, 6.5], ["Rh", 0.0, 6.206, 6.5], ["Rh", 2.687, 1.552, 6.5], ["Rh", 4.031, 3.879, 6.5], ["Rh", 2.687, 6.206, 6.5], ["Rh", 5.375, 1.552, 6.5], ["Rh", -1.344, 3.879, 6.5], ["Rh", -2.687, 6.206, 6.5], ["Rh", 0.0, 1.552, 6.5], ["Rh", -2.614, 6.189, 24.234], ["Rh", -1.271, 3.862, 24.234], ["Rh", 0.073, 1.534, 24.234], ["Rh", 2.761, 6.189, 24.234], ["Rh", 4.104, 3.862, 24.234], ["Rh", 5.448, 1.534, 24.234], ["Rh", 0.073, 6.189, 24.234], ["Rh", 1.417, 3.862, 24.234], ["Rh", 2.761, 1.534, 24.234], ["Rh", -3.958, 6.965, 26.429], ["Rh", -2.614, 4.637, 26.429], ["Rh", -1.271, 2.31, 26.429], ["Rh", 1.417, 6.965, 26.429], ["Rh", 2.761, 4.637, 26.429], ["Rh", 4.104, 2.31, 26.429], ["Rh", -1.271, 6.965, 26.429], ["Rh", 0.073, 4.637, 26.429], ["Rh", 1.417, 2.31, 26.429], ["Rh", 2.564, 3.112, 15.38], ["Rh", -1.477, 6.93, 15.388], ["Rh", 6.38, 1.535, 15.426], ["Rh", 0.401, 4.938, 15.393], ["Rh", 4.426, 5.119, 15.393], ["Rh", 5.355, 1.542, 12.99], ["Rh", 4.023, 3.9, 13.042], ["Rh", 2.687, 6.201, 13.087], ["Rh", 0.021, 1.539, 13.187], ["Rh", -1.328, 3.855, 13.083], ["Rh", -2.691, 6.156, 13.056], ["Rh", 2.67, 1.529, 13.046], ["Rh", 1.335, 3.895, 13.055], ["Rh", -0.018, 6.159, 13.043], ["Rh", 4.026, 2.331, 10.838], ["Rh", 2.686, 4.658, 10.856], ["Rh", 1.351, 6.971, 10.854], ["Rh", -1.334, 2.329, 10.855], ["Rh", -2.691, 4.651, 10.863], ["Rh", 0.002, 0.01, 10.87], ["Rh", 1.337, 2.335, 10.865], ["Rh", 0.001, 4.657, 10.852], ["Rh", 2.682, 0.004, 10.861], ["Rh", 1.419, 3.877, 17.679], ["Rh", 2.779, 1.533, 17.685], ["Rh", 0.055, 6.205, 17.696], ["Rh", -1.247, 3.854, 17.639], ["Rh", 0.085, 1.536, 17.535], ["Rh", -2.61, 6.161, 17.686], ["Rh", 4.094, 3.846, 17.693], ["Rh", 5.414, 1.535, 17.793], ["Rh", 2.767, 6.191, 17.639], ["Rh", 0.072, 4.645, 19.868], ["Rh", 1.411, 2.313, 19.849], ["Rh", -1.276, 6.968, 19.866], ["Rh", -2.61, 4.633, 19.854], ["Rh", -1.259, 2.312, 19.859], ["Rh", 0.077, -0.003, 19.851], ["Rh", 2.761, 4.646, 19.858], ["Rh", 4.089, 2.318, 19.892], ["Rh", 1.426, 6.954, 19.866], ["Rh", -1.274, 5.414, 22.069], ["Rh", 0.069, 3.085, 22.044], ["Rh", 1.419, 0.762, 22.058], ["Rh", 4.109, 5.412, 22.052], ["Rh", 5.442, 3.087, 22.062], ["Rh", 6.795, 0.759, 22.058], ["Rh", 1.424, 5.413, 22.058], ["Rh", 2.753, 3.089, 22.075], ["Rh", 4.106, 0.756, 22.073], ["S", 0.847, 1.536, 15.362], ["S", 2.343, 6.166, 15.362], ["S", -1.692, 3.896, 15.365], ["S", 4.136, 1.528, 14.93]]}, "run_times": ["r²SCAN relaxation of a bulk crystal, in our DFT code (1 atoms): 4 s on 8 vCPUs (AMD EPYC).", "r²SCAN relaxation of the bulk crystals on their common plane lattice, in our DFT code (1 atoms): 7 s on 8 vCPUs (AMD EPYC).", "search for the stack's forms with the learned potentials PET-MAD-XS and PET-MAD, 4 runs (90 to 91 atoms): 1,185 to 2,037 s each on 16 vCPUs (AMD EPYC, Intel Xeon).", "r²SCAN relaxation of the stack, in our DFT code, 13 runs (89 to 94 atoms): 14 to 36 s each on one H200.", "r²SCAN single point of a strained bulk crystal, in our DFT code (1 atoms): 16 s on 8 vCPUs (AMD EPYC).", "r²SCAN single point, in our DFT code, 5 runs (45 to 90 atoms): 32 to 92 s each on one H200.", "search for the weakest cut with the learned potentials PET-MAD-XS and PET-MAD, 2 runs (90 atoms): 126 to 134 s each on 16 vCPUs (AMD EPYC).", "r²SCAN relaxation of one of the parted halves, in our DFT code, 2 runs (36 to 37 atoms): 37 to 38 s each on 16 vCPUs (AMD EPYC).", "r²SCAN relaxation of one of the parted halves, in our DFT code, 10 runs (44 to 54 atoms): 8 to 13 s each on one H200.", "PBEsol relaxation of a bulk crystal, in our DFT code (1 atoms): 9 s on 8 vCPUs (AMD EPYC).", "PBEsol single point, in our DFT code, 3 runs (45 to 90 atoms): 16 to 20 s each on one H200.", "RPBE relaxation of a bulk crystal, in our DFT code (1 atoms): 6 s on 8 vCPUs (AMD EPYC).", "RPBE single point, in our DFT code, 3 runs (45 to 90 atoms): 13 to 28 s each on one H200.", "r²SCAN transmission in our DFT code, 3 runs (180 atoms): 78 to 82 s each on one H200.", "PBEsol transmission in our DFT code (180 atoms): 84 s on one H200.", "LAK transmission in our DFT code (180 atoms): 95 s on one H200."]}